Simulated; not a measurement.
{"material": "amorphous La₂O₃", "defect": "Nb in place of La", "method": "These results are calculated by density functional theory, in the hybrid HSE06 unless a key names another functional. The film is modelled by 6 periodic cells, with no surface, which were chosen from 9 for a low energy and a wide gap. First the learned potential PET-MAD-S 1.6 quenched them from the melt at about 400 K/ps, with springs to keep hot anions from pairing. r²SCAN then aged each by keeping whichever of over 100 local disturbances lowered it, and r²SCAN+rVV10 relaxed it to zero stress. Plain r²SCAN then relaxed its atoms once more. Each site is a random La atom of a cell. The film only relaxes about the defect, and isn't melted or annealed with it, so an impurity that was there during growth may be bonded otherwise. Our plane-wave PAW DFT code relaxed each charge at fixed volume and spin, first in r²SCAN (500 eV) from distorted starts and from the neighbouring charges' structures, and then in HSE06 (450 eV) from the best of those, at Γ. Spin–orbit coupling and zero-point motion are left out. Charged cells have Kumagai and Oba's correction, and vertical levels that of Gake et al., both in our own code, with the film's dielectric constants from perturbation theory in r²SCAN, at Γ in one to three of its cells.", "known_error": "In our tests, mostly on vacancies, H and main-group guests in oxides and nitrides, a site's thermodynamic level in HSE06 moved by 0.05 eV in VASP at the same structures (root mean square), by 0.2 in a cell four times as large, and by 0.2 with 60% more starts, which moved a mean of six sites by 0.1. Most hardly moved, and a few by 1 eV or more. Those starts moved HSE06's vertical levels by 0.4 eV, and formation energies in both HSE06 and r²SCAN by 0.2, apart from two sites in Si₃N₄. Where we compared them, HSE06's gaps of such cells lay from about 1.5 eV under measured ones (SiO₂ and AlN) to about 1 over (Nb₂O₅), so whether a level near an edge is in a real film's gap isn't settled.", "check_against_measurements": "In HSE06, eleven vertical levels in amorphous oxides were 0.9 eV from measured absorption, photoemission and detrapping energies (root mean square), which misses our bar of 0.6, though an absorption also has the attraction that these leave out. The error in a change was 1.2 eV, against 2.1 for predicting none. HSE06's thermodynamic levels in two silicate glasses failed against redox potentials in melts: under 80% of pairs were in order, and changes were worse than predicting none. A melt compensates each charge and these cells don't, and the errors follow the defect's charge, by about 1 eV for each unit.", "definitions": "A level is the Fermi level at which two relaxed charges are equal in energy, whatever barrier lies between them. A vertical level keeps the atoms of its first charge, and has no attraction between electron and hole. Each method's edges are its own highest filled and lowest empty levels of the same cell with nothing added. They can be tail states, and they and the film's own traps can lie on the miscoordinated atoms that a fast quench leaves. U is the level at which a charge gains an electron less that at which it loses one. It is given only at sites where every carrier is on or beside the defect, and the spin on the Nb changes in both steps with no bond between anions made or broken, so its mean needn't be the difference of the mean levels. A carrier counts as spread if under about half of it lies in a sphere of 15 atoms' volume. So small a cell can't hold a shallow, hydrogen-like state. A state with no unpaired electron is spin-restricted. Each method has its own state of each charge, which is the lowest that it found, except that one with a spread carrier has to be 0.7 eV lower to count, and one with a carrier trapped elsewhere 0.5 eV. Charges that weren't tried can be lower, as the film itself can trap further carriers. A bond is any contact within 0.45 Å of the covalent radii's sum that no third atom bridges at over 80°. Formation energies have the Fermi level at the method's own valence edge, and exchange atoms with bcc Nb and double hcp La. They leave out what the glass itself gained, where undoing the defect shows a gain. If the Nb held all the change, its formal valence would be the charge plus 3. An atom's spin or share is that in its Voronoi cell.", "charges_tried": ["+2", "+1", "0", "−1"], "site": "5 of 6", "place_angstrom": [10.35, 8.55, 9.67], "bonds_of_the_La_that_was_there_in_r2scan": "O at 2.30, O at 2.33, O at 2.34, O at 2.38, O at 2.63 Å", "the_host_cells_atoms_by_number_of_bonds_in_r2scan": {"La": {"5": 8, "6": 17, "7": 15, "8": 2}, "O": {"3": 3, "4": 47, "5": 12, "6": 1}}, "structure_before_relaxing_made_from_the_r2scan_host": {"lattice_angstrom": [[12.421, 0.421, 0.186], [0.425, 12.312, 0.241], [0.185, 0.238, 12.143]], "positions_angstrom": {"La1": [4.16, 7.69, 5.84], "La2": [9.65, 11.9, 9.86], "La3": [10.95, 7.91, 4.19], "La4": [7.41, 8.99, 4.88], "La5": [1.46, 9.87, 4.12], "La6": [0.98, 8.54, 7.6], "La7": [1.62, 6.64, 2.17], "La8": [3.49, 9.17, 10.96], "La9": [2.48, 11.75, 0.96], "La10": [3.89, 10.97, 7.68], "La11": [0.43, 1.17, 6.45], "La12": [2.88, 1.97, 9.9], "La13": [11.09, 0.85, 3.43], "La14": [5.96, 11.67, 10.76], "La15": [8.38, 11.49, 2.75], "La16": [4.83, 6.02, 12.04], "La17": [8.47, 5.75, 6.68], "La18": [6.52, 2.39, 9.13], "La19": [6.88, 8.6, 8.55], "La20": [10.77, 6.17, 0.32], "La21": [4.8, 8.68, 2.32], "La22": [4.47, 5.54, 8.35], "La23": [11.04, 4.44, 4.1], "La24": [4.81, 12.5, 3.65], "La25": [1.34, 4.95, 6.2], "La26": [11.62, 10.38, 1.04], "La27": [1.58, 5.58, 10.2], "La28": [1.01, 11.6, 9.94], "La29": [7.2, 2.44, 3.92], "La30": [7.65, 8.65, 12.23], "La31": [7.83, 6.08, 2.73], "La32": [10.48, 10.85, 6.29], "La33": [9.29, 2.31, 6.63], "La34": [1.57, 3.12, 1.08], "La35": [8.09, 5.39, 10.48], "La36": [11.13, 4.41, 8.86], "La37": [4.08, 2.4, 6.28], "La38": [5.24, 2.47, 0.69], "La39": [7.07, 12.0, 6.69], "La40": [11.02, 2.14, 12.18], "La41": [4.62, 4.96, 3.65], "O42": [3.0, 7.71, 3.79], "O43": [6.21, 4.19, 10.94], "O44": [0.93, 1.55, 11.61], "O45": [8.65, 6.51, 12.48], "O46": [6.22, 6.57, 7.38], "O47": [10.91, 5.13, 6.61], "O48": [0.17, 11.58, 5.33], "O49": [8.94, 6.93, 8.77], "O50": [10.26, 6.12, 2.58], "O51": [5.58, 9.43, 6.55], "O52": [8.47, 3.92, 8.38], "O53": [4.4, 3.28, 8.46], "O54": [2.92, 3.92, 11.28], "O55": [3.86, 4.99, 5.91], "O56": [12.84, 6.0, 4.26], "O57": [6.54, 7.21, 10.6], "O58": [2.16, 9.82, 9.03], "O59": [6.74, 2.1, 6.32], "O60": [6.37, 0.97, 2.03], "O61": [1.81, 2.81, 5.64], "O62": [5.86, 7.16, 4.21], "O63": [1.36, 10.24, 11.85], "O64": [5.23, 9.75, 0.22], "O65": [5.13, 9.86, 9.39], "O66": [8.86, 0.67, 4.42], "O67": [4.46, 12.48, 5.9], "O68": [12.52, 8.84, 2.68], "O69": [11.47, 10.37, 8.65], "O70": [3.43, 11.86, 10.85], "O71": [0.65, 5.27, 0.39], "O72": [5.96, 6.87, 1.39], "O73": [3.56, 6.82, 10.21], "O74": [2.58, 9.47, 6.21], "O75": [9.76, 10.01, 4.17], "O76": [1.96, 0.55, 8.1], "O77": [4.83, 2.62, 4.08], "O78": [1.05, 4.01, 8.54], "O79": [11.15, 2.11, 8.19], "O80": [6.52, 4.14, 2.39], "O81": [6.75, 11.35, 4.43], "O82": [8.04, 13.15, 10.68], "O83": [10.39, 4.28, 11.19], "O84": [0.61, 11.32, 2.32], "O85": [4.95, 1.61, 10.93], "O86": [12.11, 9.07, 5.85], "O87": [11.63, 2.87, 2.13], "O88": [8.2, 9.97, 10.22], "O89": [8.64, 4.17, 4.69], "O90": [7.45, 9.22, 2.36], "O91": [10.29, 12.47, 1.75], "O92": [10.29, 8.6, -0.15], "O93": [3.28, 4.7, 1.86], "O94": [2.38, 6.64, 7.57], "O95": [11.16, 2.42, 5.19], "O96": [3.21, 1.4, 1.52], "O97": [11.44, 12.35, 11.29], "O98": [5.79, 12.6, 8.54], "O99": [9.22, 12.53, 7.67], "O100": [3.27, 7.61, 0.82], "O101": [3.46, 10.71, 2.91], "O102": [8.82, 7.14, 4.86], "O103": [11.84, 6.82, 9.96], "O104": [8.43, 9.8, 6.94], "Nb105": [10.35, 8.55, 9.67]}}, "gap_in_hse06_ev": 4.7, "gap_in_r2scan_ev": 3.69, "levels": [{"charges": "+2/+1", "above_valence_edge_in_hse06_ev": 3.52, "below_conduction_edge_in_hse06_ev": 1.17, "above_valence_edge_in_r2scan_ev": 2.82}, {"charges": "+1/0", "above_valence_edge_in_hse06_ev": 3.44, "below_conduction_edge_in_hse06_ev": 1.25, "above_valence_edge_in_r2scan_ev": 2.73}, {"charges": "0/−1", "above_valence_edge_in_hse06_ev": 4.48, "below_conduction_edge_in_hse06_ev": 0.22, "above_valence_edge_in_r2scan_ev": 3.63}, {"charges": "+2/0", "above_valence_edge_in_hse06_ev": 3.48, "below_conduction_edge_in_hse06_ev": 1.21, "above_valence_edge_in_r2scan_ev": 2.77}], "vertical_levels": [{"from_charge": "+1", "to_charge": "+2", "above_valence_edge_in_hse06_ev": 1.82, "below_conduction_edge_in_hse06_ev": 2.87}, {"from_charge": "+1", "to_charge": "0", "above_valence_edge_in_hse06_ev": 4.26, "below_conduction_edge_in_hse06_ev": 0.44}, {"from_charge": "0", "to_charge": "+1", "above_valence_edge_in_hse06_ev": 2.58, "below_conduction_edge_in_hse06_ev": 2.12}, {"from_charge": "−1", "to_charge": "0", "above_valence_edge_in_hse06_ev": 2.91, "below_conduction_edge_in_hse06_ev": 1.79}], "u_by_charge_in_hse06_ev": {"+1": -0.08, "0": 1.03}, "gained_by_the_glass_itself_in_hse06_ev": 0.14, "gained_by_the_glass_itself_in_r2scan_ev": 0.01, "states_in_hse06": [{"charge": "+2", "unpaired_electrons": 0, "lowest_of_the_charges_tried_at_fermi_levels": "below 3.48 eV", "formation_energy_in_r2scan_ev": -3.18, "correction_included_in_hse06_ev": 0.1, "bonds_of_the_added_Nb": "O at 1.89, O at 1.89, O at 1.90, O at 1.92, O at 2.14 Å", "other_minima": [{"uncorrected_energy_over_this_in_hse06_ev": 0.05, "unpaired_electrons": 0}], "unpaired_electrons_tried_in_either_method": [0], "starts": {"HSE06": 2, "r²SCAN": 12}, "largest_force_ev_per_angstrom": 0.055, "relaxed_positions_of_atoms_that_moved_over_0.15_angstrom": {"La1": [3.98, 7.73, 5.76], "La12": [2.96, 2.11, 9.9], "La17": [8.64, 5.69, 6.68], "La20": [10.72, 6.04, 0.42], "La28": [1.17, 11.81, 10.03], "La32": [10.39, 10.74, 6.24], "La36": [11.19, 4.12, 8.87], "O42": [2.9, 7.83, 3.73], "O43": [6.34, 4.18, 11.09], "O46": [6.54, 6.43, 7.58], "O47": [11.04, 5.08, 6.71], "O49": [9.28, 7.18, 9.05], "O51": [5.49, 9.27, 6.58], "O52": [8.66, 3.9, 8.44], "O69": [11.08, 9.92, 8.76], "O79": [11.28, 1.94, 8.19], "O80": [6.53, 4.19, 2.54], "O82": [7.99, 12.99, 10.58], "O88": [8.64, 9.69, 10.14], "O89": [8.74, 4.09, 4.89], "O92": [10.39, 8.4, -0.45], "O103": [12.01, 7.47, 9.65], "O104": [8.27, 9.85, 6.87], "Nb105": [10.39, 8.5, 9.82]}}, {"charge": "+1", "unpaired_electrons": 1, "carriers": "on or beside the defect", "formation_energy_in_r2scan_ev": -0.36, "correction_included_in_hse06_ev": 0.01, "bonds_of_the_added_Nb": "O at 1.88, O at 1.89, O at 1.92, O at 1.93 Å", "atoms_with_most_spin": [{"atom": "Nb105", "spin": 0.52}, {"atom": "La6", "spin": 0.1, "from_the_added_atom_angstrom": 3.6, "bonds": "O at 2.28, O at 2.30, O at 2.32, O at 2.33, O at 2.53 Å"}, {"atom": "O103", "spin": 0.1, "from_the_added_atom_angstrom": 1.9, "bonds": "Nb at 1.92, La at 2.49, La at 2.55, La at 2.86 Å"}], "other_minima": [{"uncorrected_energy_over_this_in_hse06_ev": 0.26, "unpaired_electrons": 1}], "unpaired_electrons_tried_in_either_method": [1], "starts": {"HSE06": 2, "r²SCAN": 13}, "largest_force_ev_per_angstrom": 0.053, "relaxed_positions_of_atoms_that_moved_over_0.15_angstrom": {"La1": [3.99, 7.72, 5.7], "La2": [9.64, 11.47, 9.91], "La8": [3.37, 9.19, 10.84], "La9": [2.68, 11.69, 0.91], "La11": [0.72, 1.01, 6.21], "La12": [3.03, 2.13, 9.93], "La17": [8.69, 5.69, 6.75], "La18": [6.67, 2.43, 9.13], "La20": [10.76, 5.34, 0.6], "La21": [4.74, 8.7, 2.18], "La25": [1.24, 5.03, 6.29], "La26": [11.77, 10.42, 0.93], "La27": [1.56, 5.7, 10.35], "La28": [1.16, 11.97, 9.93], "La29": [7.27, 2.44, 4.12], "La32": [10.45, 10.61, 6.26], "La33": [9.54, 2.14, 6.71], "La36": [11.31, 4.08, 8.97], "La37": [3.96, 2.33, 6.42], "La38": [5.39, 2.44, 0.73], "La39": [7.29, 12.02, 6.83], "La40": [11.02, 1.93, 12.21], "La41": [4.59, 4.83, 3.75], "O42": [2.94, 7.84, 3.66], "O43": [6.43, 4.2, 11.11], "O45": [8.85, 6.54, 12.43], "O46": [6.57, 6.35, 7.67], "O47": [11.13, 5.07, 6.78], "O48": [0.05, 11.45, 5.24], "O49": [9.25, 7.25, 8.95], "O50": [10.15, 5.95, 2.72], "O51": [5.48, 9.24, 6.56], "O52": [8.78, 3.91, 8.46], "O53": [4.55, 3.36, 8.49], "O58": [2.03, 10.11, 8.87], "O59": [7.06, 2.03, 6.55], "O60": [6.46, 1.03, 2.15], "O61": [1.8, 2.94, 5.71], "O63": [1.47, 10.36, 11.79], "O64": [4.71, 10.03, 0.22], "O67": [3.66, 12.59, 5.73], "O69": [11.08, 9.58, 8.63], "O70": [3.42, 12.09, 10.75], "O72": [6.03, 6.94, 1.27], "O75": [9.62, 9.9, 4.21], "O76": [2.11, 0.85, 8.07], "O77": [4.93, 2.54, 4.34], "O78": [1.16, 4.21, 8.71], "O79": [11.52, 1.94, 8.17], "O80": [6.59, 4.19, 2.65], "O81": [6.69, 11.43, 4.63], "O82": [8.05, 12.97, 10.33], "O83": [10.28, 3.89, 11.23], "O85": [5.13, 1.67, 10.92], "O87": [11.53, 3.05, 2.03], "O88": [7.78, 10.07, 10.32], "O89": [8.83, 4.02, 5.03], "O90": [7.32, 9.33, 2.28], "O91": [10.29, 12.27, 1.75], "O92": [10.22, 8.91, -0.76], "O94": [2.36, 6.81, 7.43], "O95": [11.33, 2.32, 5.16], "O98": [5.64, 12.63, 8.33], "O99": [9.53, 12.29, 7.7], "O100": [3.23, 7.52, 0.69], "O103": [11.53, 6.51, 10.45], "O104": [8.26, 9.8, 6.92], "Nb105": [10.67, 8.12, 9.84]}}, {"charge": "0", "unpaired_electrons": 0, "carriers": "on or beside the defect", "lowest_of_the_charges_tried_at_fermi_levels": "above 3.48 eV and below 4.48 eV", "formation_energy_in_r2scan_ev": 2.37, "bonds_of_the_added_Nb": "O at 1.90, O at 1.94, O at 1.95, O at 1.98 Å", "other_minima": [{"uncorrected_energy_over_this_in_hse06_ev": 1.03, "unpaired_electrons": 2}], "unpaired_electrons_tried_in_either_method": [0, 2], "starts": {"HSE06": 2, "r²SCAN": 21}, "largest_force_ev_per_angstrom": 0.029, "relaxed_positions_of_atoms_that_moved_over_0.15_angstrom": {"La1": [3.97, 7.73, 5.7], "La2": [9.66, 11.41, 9.89], "La8": [3.34, 9.18, 10.82], "La9": [2.69, 11.69, 0.9], "La11": [0.71, 1.01, 6.21], "La12": [3.04, 2.16, 9.94], "La14": [5.89, 11.67, 10.62], "La17": [8.7, 5.71, 6.78], "La18": [6.68, 2.45, 9.13], "La20": [10.74, 5.27, 0.64], "La21": [4.74, 8.7, 2.16], "La22": [4.47, 5.61, 8.22], "La23": [11.1, 4.37, 4.25], "La25": [1.21, 5.05, 6.3], "La26": [11.77, 10.38, 0.88], "La27": [1.48, 5.75, 10.36], "La28": [1.17, 12.02, 9.91], "La29": [7.27, 2.44, 4.14], "La30": [7.82, 8.57, 12.17], "La32": [10.44, 10.57, 6.29], "La33": [9.56, 2.15, 6.74], "La36": [11.29, 4.1, 8.99], "La37": [3.91, 2.33, 6.44], "La38": [5.39, 2.46, 0.74], "La39": [7.3, 12.03, 6.84], "La40": [11.03, 1.89, 12.22], "La41": [4.58, 4.83, 3.77], "O42": [2.93, 7.84, 3.65], "O43": [6.44, 4.21, 11.11], "O45": [8.83, 6.48, 12.5], "O46": [6.55, 6.36, 7.66], "O47": [11.13, 4.97, 6.76], "O48": [0.03, 11.43, 5.23], "O49": [9.37, 7.11, 8.82], "O50": [10.14, 5.95, 2.76], "O51": [5.47, 9.23, 6.56], "O52": [8.78, 3.9, 8.48], "O53": [4.55, 3.37, 8.49], "O54": [3.0, 4.07, 11.36], "O58": [2.02, 10.17, 8.84], "O59": [7.09, 2.04, 6.57], "O60": [6.46, 1.03, 2.15], "O61": [1.76, 2.95, 5.7], "O63": [1.49, 10.4, 11.77], "O64": [4.65, 10.06, 0.21], "O67": [3.6, 12.6, 5.71], "O69": [11.0, 9.58, 8.6], "O70": [3.42, 12.14, 10.74], "O72": [6.02, 6.95, 1.25], "O75": [9.6, 9.9, 4.22], "O76": [2.13, 0.92, 8.06], "O77": [4.92, 2.54, 4.36], "O78": [1.14, 4.25, 8.73], "O79": [11.54, 1.94, 8.19], "O80": [6.56, 4.18, 2.64], "O81": [6.67, 11.44, 4.65], "O82": [8.04, 12.93, 10.22], "O83": [10.23, 3.81, 11.26], "O85": [5.16, 1.67, 10.93], "O86": [12.12, 8.95, 5.74], "O87": [11.51, 3.02, 2.04], "O88": [7.77, 10.06, 10.35], "O89": [8.82, 4.02, 5.01], "O90": [7.3, 9.34, 2.27], "O91": [10.27, 12.22, 1.73], "O92": [10.33, 8.89, -0.76], "O94": [2.37, 6.84, 7.4], "O95": [11.32, 2.29, 5.15], "O97": [11.47, 12.25, 11.17], "O98": [5.62, 12.62, 8.3], "O99": [9.57, 12.28, 7.67], "O100": [3.22, 7.52, 0.67], "O103": [11.41, 6.37, 10.54], "O104": [8.23, 9.8, 6.94], "Nb105": [10.73, 8.05, 9.83]}}, {"charge": "−1", "unpaired_electrons": 1, "carriers": "on or beside the defect", "lowest_of_the_charges_tried_at_fermi_levels": "above 4.48 eV", "formation_energy_in_r2scan_ev": 6.0, "correction_included_in_hse06_ev": 0.13, "bonds_of_the_added_Nb": "O at 1.96, O at 1.98, O at 2.04, O at 2.25 Å", "atoms_with_most_spin": [{"atom": "Nb105", "spin": 0.71}], "other_minima": [{"uncorrected_energy_over_this_in_hse06_ev": -0.21, "unpaired_electrons": 1, "carriers": "some trapped elsewhere in the film"}, {"uncorrected_energy_over_this_in_hse06_ev": 0.27, "unpaired_electrons": 3, "carriers": "some trapped elsewhere in the film"}], "unpaired_electrons_tried_in_either_method": [1, 3], "starts": {"HSE06": 3, "r²SCAN": 14}, "largest_force_ev_per_angstrom": 0.027, "relaxed_positions_of_atoms_that_moved_over_0.15_angstrom": {"La1": [4.01, 7.76, 5.81], "La2": [9.84, 11.54, 9.64], "La6": [0.82, 8.72, 7.63], "La20": [10.71, 5.93, 0.4], "La32": [10.49, 10.93, 6.16], "O43": [6.31, 4.15, 11.11], "O45": [8.58, 6.34, 12.66], "O48": [0.15, 11.62, 5.12], "O49": [9.12, 7.03, 8.8], "O61": [1.76, 2.78, 5.79], "O69": [11.99, 11.17, 8.31], "O78": [1.02, 4.21, 8.58], "O79": [11.21, 2.27, 8.16], "O80": [6.47, 4.14, 2.55], "O82": [8.08, 12.84, 10.36], "O88": [8.5, 9.59, 10.16], "O92": [10.34, 8.42, -0.22], "O94": [2.31, 6.77, 7.48], "O103": [11.7, 6.76, 10.12], "O104": [8.33, 9.94, 6.89], "Nb105": [10.17, 8.1, 10.08]}}]}